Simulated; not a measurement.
{"material": "amorphous SiO₂/largely crystalline HfO₂ with an oxide layer of 50% Ac and 50% Ge", "family": "dipole layers between amorphous silica and largely crystalline hafnia", "design": {"dopant": "Ge", "codopant": "Ac", "share": 50}, "added_cations_1e14_per_cm2": {"Ac": 3.63, "Ge": 3.63}, "method": "Learned potentials made this structure. NEP89 quenched the two films, and PET-MAD relaxed them, and then, with every mass set to 25 u, melted the middle of the stack at 5000 K, held it at 3200 K for 4.5 ps, cooled it to 1400 K in 9 ps and then to 100 K, and relaxed it. r²SCAN at 500 eV (PAW, Γ point, dipole correction) then relaxed it for up to 12 steps, towards 0.12 eV/Å. Atoms tagged 0 stayed where the potentials put them, and those tagged 2 moved as one body. The undoped stacks' and crystalline oxides' values were calculated beforehand in the DFT code, with the same PAW files. A threshold shift is the vacuum step of a blank, which is the same stack with a layer of HfO₂, less this stack's.", "check_against_measurements": "This method missed its check: for six elements, differences between mean shifts were 0.32 V off, where 0.25 was allowed and predicting no change gives 0.44. That supports a large change's direction, and not its size. The other quantities are unchecked. No measured shift was compared for Ac. No measured shift was compared for Ge.", "limits": "There is no silicon channel, gate metal or fixed charge, and the layer was put at the interface by hand. The potentials have no explicit long-range electrostatics. PET-MAD's energies favour large dipoles more than r²SCAN's do, so it probably exaggerates differences between layers. The slab's free faces can set its gap. The melt's height is fixed by an assumed volume for each oxide, which the added thickness mostly repeats.", "note": "This is one small glass. Its step scatters from glass to glass by 0.6 to 1.2 V, depending on the layer, so only the mean of many is a prediction. A state's shares are as the DFT code divides it among the atoms, and another division would give other shares.", "zero_of_the_shifts": "The blank only adds HfO₂ to HfO₂, which should shift nothing, yet its vacuum step lies 0.26 ± 0.05 V from that of the stack with no layer, for an unknown cause. So the zero of these shifts is unsure by about that much, and those from the blank were mostly more negative than the measured ones.", "threshold_shift_of_all_cells_V": {"mean": -0.442, "standard_error": 0.082, "cells": 124, "mean_from_the_stack_with_no_layer": -0.177}, "r2SCAN": {"vacuum_step_hafnia_less_silica_eV": -1.591, "slab_gap_eV": 3.923, "highest_filled_state_shares": {"O": 0.95, "Si": 0.0, "Hf": 0.02, "Ge": 0.01, "Ac": 0.01}, "lowest_empty_state_shares": {"O": 0.42, "Si": 0.0, "Hf": 0.54, "Ge": 0.03, "Ac": 0.0}, "threshold_shift_V": -0.054, "largest_force_left_eV_per_angstrom": 0.791, "dopants": {"Ac": {"effective_coordination_number": 5.22, "oxygen_bond_angstrom": 2.527, "share_of_its_oxygens_on_Si": 0.33, "share_of_its_oxygens_on_Hf": 0.5}, "Ge": {"effective_coordination_number": 4.36, "oxygen_bond_angstrom": 1.79, "share_of_its_oxygens_on_Si": 0.13, "share_of_its_oxygens_on_Hf": 0.53}}, "Si_O_Si_bridges": 45, "oxygens_on_one_Si": 6, "O_O_bonds": 0}, "structure_from_the_learned_potentials": {"cell_angstrom": [10.5, 10.5, 30.0], "elements": "O O O O O O Si Si Si O O O Si O Si Si Si Si O O O O O Si O O O Si O O Si O O O Si O O O Si O O Si O O O O O Si Si O Si O O O O O Si O O Si O Si O Si Si Si O O Si O O O O Hf Hf O Hf Hf O O Hf O O O Hf O O O O O O O Hf O Hf O O O O O Hf Hf O O O Hf Hf Hf O Hf O Hf O O O Hf O Hf O O O O O Hf O O O O O Hf O O Hf O Hf O O O Hf O O Hf Hf O Ge O Ac O O Ge O Ge Ac O O O O O O Ac O O Ac Ge O O", "tags": "1100110000001101000110000111010110110110110000010000101110000101010101111222211212222121212221212122212221121111211212122121111222121111111122121111111111111111111111", "positions_angstrom": [[0.146, 5.776, 12.676], [3.595, 5.116, 10.986], [2.245, 6.961, 6.255], [9.739, 0.756, 5.468], [8.652, 10.388, 11.717], [6.063, 10.402, 10.953], [4.377, 3.445, 7.036], [8.325, 4.834, 6.816], [2.793, 5.748, 7.183], [3.972, 4.904, 6.404], [1.731, 2.239, 9.106], [9.006, 8.667, 5.796], [6.051, 8.735, 13.801], [6.919, 7.469, 13.398], [6.05, 4.673, 9.044], [7.152, 0.413, 12.074], [5.438, 9.182, 6.872], [8.047, 7.608, 6.593], [8.058, 1.578, 7.239], [1.381, 1.653, 11.706], [3.766, 7.772, 10.807], [2.16, 9.079, 8.005], [0.265, 2.458, 7.045], [9.608, 6.411, 8.827], [4.755, 3.789, 8.596], [6.965, 3.823, 10.085], [3.526, 4.442, 13.597], [9.282, 10.479, 10.208], [3.973, 8.956, 6.197], [8.467, 4.352, 12.18], [6.451, 1.424, 7.116], [7.974, 10.138, 9.265], [5.777, 4.243, 12.357], [10.213, 9.863, 7.675], [9.834, 4.986, 11.524], [0.232, 3.831, 10.806], [1.187, 9.284, 5.598], [5.592, 6.089, 9.676], [2.849, 1.273, 12.316], [9.506, 5.06, 7.929], [9.412, 6.058, 10.378], [4.135, 4.081, 12.169], [5.422, 9.258, 8.515], [1.712, 4.614, 7.655], [3.032, 2.526, 6.922], [6.487, 8.022, 6.466], [5.645, 2.652, 6.404], [4.013, 6.375, 10.003], [9.346, 2.083, 6.379], [3.34, 6.514, 8.496], [2.411, 8.58, 6.469], [6.914, 4.845, 7.663], [10.173, 8.136, 14.351], [8.411, 7.38, 8.202], [9.839, 1.496, 10.003], [0.091, 9.487, 10.064], [0.694, 2.316, 10.402], [0.404, 7.352, 8.598], [8.251, 6.157, 5.879], [1.647, 2.975, 7.677], [6.047, 0.08, 6.313], [3.334, 8.686, 12.084], [5.942, 1.275, 8.649], [7.104, 3.597, 11.682], [10.173, 9.781, 6.054], [6.338, 10.345, 9.357], [8.738, 3.546, 5.895], [3.116, 10.255, 11.699], [0.667, 8.96, 8.619], [3.832, 2.498, 11.793], [2.042, 8.002, 12.798], [4.505, 8.75, 13.23], [7.193, 9.45, 19.066], [2.027, 4.448, 23.0], [9.024, 4.442, 23.006], [0.275, 0.306, 22.708], [0.28, 7.031, 24.101], [7.265, 7.925, 20.267], [5.504, 9.29, 20.938], [7.278, 5.557, 22.721], [8.89, 0.332, 19.165], [7.278, 0.308, 22.715], [5.529, 5.888, 24.532], [0.259, 3.028, 22.517], [3.776, 1.778, 24.101], [9.045, 9.35, 20.846], [2.025, 0.638, 24.518], [9.322, 7.104, 19.763], [5.524, 3.076, 24.485], [0.252, 9.896, 18.968], [2.035, 8.331, 24.464], [3.794, 8.28, 22.512], [0.271, 1.78, 24.1], [8.569, 3.099, 15.984], [3.785, 7.034, 24.1], [8.942, 4.171, 20.852], [9.031, 8.329, 24.478], [2.068, 4.274, 20.87], [2.031, 5.892, 24.524], [2.019, 3.078, 24.467], [5.53, 9.693, 22.996], [2.232, 0.295, 18.934], [9.027, 0.633, 24.526], [3.78, 0.308, 22.706], [5.535, 8.33, 24.476], [7.294, 2.907, 20.454], [5.508, 0.219, 19.504], [5.53, 4.442, 23.008], [8.584, 8.081, 16.814], [3.805, 2.852, 20.429], [3.877, 9.421, 18.888], [5.746, 5.254, 18.682], [5.522, 0.633, 24.524], [0.434, 7.5, 17.774], [2.081, 9.418, 20.813], [7.274, 1.78, 24.108], [5.441, 1.834, 16.218], [9.026, 9.692, 22.999], [5.314, 6.89, 20.031], [9.033, 5.886, 24.53], [3.784, 3.029, 22.519], [5.497, 1.626, 20.905], [3.782, 5.555, 22.716], [10.185, 3.63, 17.067], [7.033, 3.743, 18.499], [5.61, 4.183, 20.767], [7.309, 6.596, 18.614], [9.018, 3.076, 24.484], [7.272, 3.026, 22.523], [2.028, 9.697, 22.992], [8.992, 1.614, 20.712], [0.276, 5.554, 22.715], [3.772, 8.092, 20.441], [1.29, 3.33, 16.133], [0.113, 3.038, 20.351], [8.491, 0.514, 17.095], [2.092, 6.9, 20.049], [3.745, 4.344, 18.99], [0.317, 8.359, 20.353], [9.262, 5.455, 16.962], [0.274, 8.279, 22.515], [7.282, 7.033, 24.107], [7.222, 2.136, 16.989], [7.284, 8.278, 22.518], [0.824, 7.062, 13.655], [7.174, 2.03, 12.115], [3.902, 10.3, 15.613], [3.999, 1.473, 18.869], [5.457, 5.305, 16.74], [9.155, 6.874, 17.964], [7.071, 1.409, 18.965], [2.171, 5.271, 19.232], [10.299, 9.72, 16.056], [5.825, 8.664, 15.418], [1.967, 0.521, 17.055], [0.618, 4.493, 18.856], [2.646, 5.907, 17.532], [2.253, 8.571, 16.077], [2.943, 1.176, 13.934], [7.258, 6.484, 15.465], [1.457, 6.138, 15.076], [6.686, 10.23, 13.47], [3.513, 3.777, 15.762], [1.702, 7.028, 16.585], [1.873, 1.827, 20.218], [9.984, 2.193, 18.529]]}, "structure_after_r2SCAN": {"cell_angstrom": [10.5, 10.5, 30.0], "elements": "O O O O O O Si Si Si O O O Si O Si Si Si Si O O O O O Si O O O Si O O Si O O O Si O O O Si O O Si O O O O O Si Si O Si O O O O O Si O O Si O Si O Si Si Si O O Si O O O O Hf Hf O Hf Hf O O Hf O O O Hf O O O O O O O Hf O Hf O O O O O Hf Hf O O O Hf Hf Hf O Hf O Hf O O O Hf O Hf O O O O O Hf O O O O O Hf O O Hf O Hf O O O Hf O O Hf Hf O Ge O Ac O O Ge O Ge Ac O O O O O O Ac O O Ac Ge O O", "tags": "1100110000001101000110000111010110110110110000010000101110000101010101111222211212222121212221212122212221121111211212122121111222121111111122121111111111111111111111", "positions_angstrom": [[0.356, 5.632, 12.493], [3.594, 5.085, 10.932], [2.245, 6.961, 6.255], [9.739, 0.756, 5.468], [8.666, 10.428, 11.686], [6.058, 10.418, 10.944], [4.377, 3.445, 7.036], [8.325, 4.834, 6.816], [2.793, 5.748, 7.183], [3.972, 4.904, 6.404], [1.731, 2.239, 9.106], [9.006, 8.667, 5.796], [5.964, 8.732, 13.599], [6.766, 7.52, 13.024], [6.05, 4.673, 9.044], [7.15, 0.41, 12.053], [5.438, 9.182, 6.872], [8.047, 7.608, 6.593], [8.058, 1.578, 7.239], [1.228, 1.721, 11.643], [3.694, 7.757, 10.703], [2.16, 9.079, 8.005], [0.265, 2.458, 7.045], [9.608, 6.411, 8.827], [4.755, 3.789, 8.596], [6.956, 3.804, 10.078], [3.413, 4.22, 13.476], [9.264, 10.453, 10.16], [3.973, 8.956, 6.197], [8.435, 4.39, 12.176], [6.451, 1.424, 7.116], [7.951, 10.085, 9.249], [5.726, 4.172, 12.349], [10.213, 9.863, 7.675], [9.798, 4.982, 11.451], [0.061, 3.819, 10.607], [1.187, 9.284, 5.598], [5.603, 6.088, 9.678], [2.729, 1.264, 12.092], [9.506, 5.06, 7.929], [9.341, 6.108, 10.375], [4.064, 3.98, 12.068], [5.422, 9.258, 8.515], [1.712, 4.614, 7.655], [3.032, 2.526, 6.922], [6.487, 8.022, 6.466], [5.645, 2.652, 6.404], [4.015, 6.347, 9.977], [9.346, 2.083, 6.379], [3.34, 6.514, 8.496], [2.411, 8.58, 6.469], [6.914, 4.845, 7.663], [9.968, 8.28, 13.544], [8.411, 7.38, 8.202], [9.783, 1.458, 9.858], [0.084, 9.474, 10.064], [0.589, 2.321, 10.298], [0.404, 7.352, 8.598], [8.251, 6.157, 5.879], [1.647, 2.975, 7.677], [6.047, 0.08, 6.313], [3.267, 8.762, 11.889], [5.942, 1.275, 8.649], [7.095, 3.585, 11.673], [10.173, 9.781, 6.054], [6.328, 10.342, 9.351], [8.738, 3.546, 5.895], [2.895, 10.269, 11.393], [0.667, 8.96, 8.619], [3.787, 2.427, 11.558], [2.137, 8.044, 12.837], [4.521, 9.043, 12.874], [6.497, 9.476, 18.332], [1.328, 4.419, 22.258], [8.325, 4.413, 22.264], [-0.424, 0.277, 21.966], [-0.418, 7.002, 23.359], [6.497, 7.938, 19.518], [4.753, 9.313, 20.184], [6.579, 5.528, 21.979], [8.233, 0.311, 18.406], [6.579, 0.279, 21.973], [4.831, 5.859, 23.79], [-0.439, 2.999, 21.775], [3.078, 1.749, 23.359], [8.395, 9.406, 20.11], [1.326, 0.609, 23.776], [8.434, 7.151, 19.115], [4.825, 3.047, 23.743], [-0.408, 9.933, 18.173], [1.336, 8.302, 23.722], [3.095, 8.251, 21.771], [-0.427, 1.751, 23.358], [7.698, 3.348, 15.272], [3.086, 7.004, 23.358], [8.282, 4.168, 20.125], [8.332, 8.3, 23.736], [1.347, 4.189, 20.179], [1.332, 5.862, 23.782], [1.32, 3.049, 23.725], [4.832, 9.664, 22.254], [1.516, 0.316, 18.07], [8.328, 0.604, 23.784], [3.081, 0.279, 21.964], [4.836, 8.301, 23.734], [6.65, 2.897, 19.742], [4.829, 0.253, 18.762], [4.831, 4.413, 22.267], [8.322, 8.378, 16.258], [3.093, 2.813, 19.707], [3.206, 9.467, 18.088], [5.008, 5.235, 18.032], [4.823, 0.604, 23.782], [-0.207, 7.257, 17.607], [1.389, 9.407, 20.048], [6.576, 1.75, 23.366], [4.844, 1.494, 15.804], [8.327, 9.663, 22.257], [4.652, 6.89, 19.374], [8.334, 5.857, 23.788], [3.086, 3.0, 21.778], [4.816, 1.617, 20.192], [3.083, 5.526, 21.974], [9.408, 3.802, 16.335], [6.413, 3.8, 17.875], [4.901, 4.165, 20.038], [6.541, 6.66, 17.718], [8.319, 3.047, 23.742], [6.574, 2.997, 21.781], [1.33, 9.668, 22.251], [8.369, 1.608, 19.95], [-0.422, 5.525, 21.973], [3.032, 8.078, 19.642], [0.286, 3.438, 15.165], [-0.552, 3.033, 19.579], [7.835, 0.652, 16.354], [1.335, 6.828, 19.819], [2.988, 4.333, 18.306], [-0.389, 8.345, 19.601], [8.591, 5.635, 16.206], [-0.424, 8.25, 21.773], [6.584, 7.004, 23.365], [6.549, 2.191, 16.371], [6.585, 8.248, 21.776], [0.701, 7.129, 13.394], [7.201, 2.025, 12.108], [3.515, 9.941, 15.232], [3.312, 1.51, 18.18], [4.673, 4.904, 16.14], [8.408, 7.0, 17.287], [6.43, 1.425, 18.297], [1.505, 5.37, 18.737], [9.587, 9.993, 15.074], [5.452, 8.448, 15.112], [1.491, 0.987, 16.295], [0.093, 4.518, 18.049], [2.331, 6.585, 17.534], [1.343, 8.945, 16.045], [2.768, 1.157, 13.691], [6.442, 5.878, 14.823], [1.135, 6.371, 14.952], [6.787, 10.202, 13.465], [2.693, 3.111, 15.444], [1.126, 7.283, 16.442], [1.152, 1.785, 19.439], [9.24, 2.318, 17.756]]}, "run_times": ["melt and quench of 2 cells with the learned potential PET-MAD, 64 runs (166 atoms): 2,563 to 6,130 s each on 4 vCPUs (AMD EPYC, Intel Xeon).", "r²SCAN relaxation, 128 runs (166 atoms): 280 to 3,673 s each on 16 vCPUs (AMD EPYC, Intel Xeon).", "HSE06 single point, 4 runs (166 atoms): 729 to 1,142 s each on 16 vCPUs (AMD EPYC)."]}